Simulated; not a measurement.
{"formula": "Li3Y3MnS8", "space_group": "R-3m", "property": "band gap", "method": {"name": "HSE06, without phonons or spin–orbit coupling", "program": "dft", "known_error": "In our tests on 44 magnetic insulators of 3d metals, HSE06 missed the measured gap, mostly an edge of absorption, by 0.7 eV on average, and was usually too wide."}, "notes": ["Whether the gap is direct is judged in the zone of the magnetic cell, which is twice as large as the crystal's primitive cell and folds its bands.", "The remaining notes are on the crystal's structure and ground state.", "r²SCAN can choose the wrong magnetic order, or give one to a crystal that really has none."], "values": {"band_gap_eV": 1.21, "gap_type": "indirect", "least_direct_gap_eV": 1.44}, "structure": {"cell": {"a": 7.656, "c": 18.328}, "sites": [["Li", "9d", 0.5, 0, 0.5], ["Y", "9e", 0.5, 0, 0], ["Mn", "3a", 0, 0, 0], ["S", "6c", 0, 0, 0.2495], ["S", "18h", 0.1484, 0.8516, 0.0775]], "relaxed_in": "r²SCAN", "starting_structure": "a calculated one from the Alexandria database"}, "ground_state": {"method": "r²SCAN", "program": "dft", "energy_above_hull_meV_per_atom": 48, "band_gap_eV": 0.85, "magnetic_order": "antiferromagnetic"}, "run_times": {"this_property": ["HSE06 single point with band energies (30 atoms, 12 k-points, bands at 8 k-points, spin-polarised): 2.9 min on 16 vCPUs (Intel Xeon).", "HSE06 single point with band energies (30 atoms, 12 k-points, bands at 8 k-points, spin-polarised): 2.4 min on 32 vCPUs (Intel Xeon).", "PBEsol+U single point, 6 runs (30 atoms, 4 k-points, spin-polarised): 18 to 30 s each on 4 vCPUs (Intel Xeon), summing to 2.4 min.", "PBEsol+U search for the lowest filling of the orbitals (30 atoms, 4 k-points, spin-polarised, light settings): 16 s on 4 vCPUs (Intel Xeon).", "Together these used 2.2 vCPU-hours."]}}